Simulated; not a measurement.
{"formula": "C21H17AsO", "space_group": "P2_1", "property": "relaxed structure and formation energy", "method": {"name": "r²SCAN+rVV10", "program": "dft", "known_error": "On molecular and organic crystals with hydrogen in our tests, none with a Hubbard U, it put 14 formation energies 0.1 eV per atom below their measured enthalpies, and made volumes 5% too small, on average. Its competing phases and elements may have used any of our builds. Put on one zero, their energies agreed within 0.13 meV per atom in nine of ten, but about one magnetic run in fifty ended in another state."}, "notes": ["The hull is built from a list of measured and predicted phases of these elements, in the same method. Most of those were relaxed by a learned potential and then loosely by DFT, which in a few left the potential's cell as it was.", "The formation energy leaves out zero-point energy, which matters with so much hydrogen.", "The cohesive energy is relative to free atoms, and not to free molecules.", "An organic compound can lie far above the hull and still keep, since its bonds change only over high barriers.", "The groups are judged by their atoms' distances, and leave out bonds to metals.", "A label such as C1 counts that element's sites, in the structure's order.", "Our list of phases has no other structure of this formula, so none was compared.", "In a crystal of molecules, the gap in r²SCAN+rVV10 was typically 35 to 45% narrower than by G₀W₀ in our tests."], "structure": {"cell": {"a": 11.534, "b": 6.022, "c": 12.568, "beta": 115.12}, "sites": [["C", "2a", 0.0017, -0.0068, 0.2779], ["C", "2a", 0.0125, 0.3573, 0.3616], ["C", "2a", 0.0596, 0.201, 0.3082], ["C", "2a", 0.0925, 0.8067, 0.6155], ["C", "2a", 0.1035, 0.4428, 0.6999], ["C", "2a", 0.1267, 0.1794, 0.0312], ["C", "2a", 0.1302, 0.0422, 0.943], ["C", "2a", 0.1504, 0.5996, 0.6466], ["C", "2a", 0.1908, 0.1137, 0.1476], ["C", "2a", 0.1992, 0.8441, 0.9712], ["C", "2a", 0.2611, 0.9133, 0.1772], ["C", "2a", 0.265, 0.779, 0.0878], ["C", "2a", 0.3118, 0.0175, 0.3757], ["C", "2a", 0.3244, 0.8658, 0.3017], ["C", "2a", 0.3453, 0.1779, 0.5692], ["C", "2a", 0.3579, 1, 0.5023], ["C", "2a", 0.3824, 0.1589, 0.6887], ["C", "2a", 0.4134, 0.8041, 0.5628], ["C", "2a", 0.434, 0.9598, 0.7463], ["C", "2a", 0.4521, 0.7832, 0.683], ["C", "2a", 0.4934, 0.2472, 0.0782], ["H", "2a", 0.0401, 0.8712, 0.2378], ["H", "2a", 0.0582, 0.5188, 0.3863], ["H", "2a", 0.0737, 0.3345, 0.0082], ["H", "2a", 0.0787, 0.0887, 0.8516], ["H", "2a", 0.1283, 0.9278, 0.5728], ["H", "2a", 0.1485, 0.2807, 0.723], ["H", "2a", 0.2008, 0.7403, 0.9014], ["H", "2a", 0.2315, 0.5608, 0.6281], ["H", "2a", 0.3192, 0.6253, 0.1099], ["H", "2a", 0.3052, 0.3337, 0.5259], ["H", "2a", 0.3778, 0.7123, 0.3314], ["H", "2a", 0.3712, 0.2957, 0.7397], ["H", "2a", 0.4015, 0.1981, 0.0771], ["H", "2a", 0.4264, 0.6635, 0.5151], ["H", "2a", 0.4828, 0.2722, 0.989], ["H", "2a", 0.4354, 0.6168, 0.8803], ["H", "2a", 0.5051, 0.129, 0.2742], ["As", "2a", 0.2147, 0.2766, 0.2885], ["O", "2a", 0.4629, 0.9531, 0.8624]], "relaxed_in": "r²SCAN+rVV10", "before_relaxation": {"source": "a measured one from the Crystallography Open Database", "space_group": "P2_1", "cell": {"a": 12.064, "b": 6.135, "c": 12.744, "beta": 114.74}, "sites": [["C", "2a", 0.0026, 0, 0.2824], ["C", "2a", 0.0165, 0.3544, 0.3633], ["C", "2a", 0.0625, 0.1981, 0.3149], ["C", "2a", 0.0914, 0.8126, 0.623], ["C", "2a", 0.1037, 0.4599, 0.7035], ["C", "2a", 0.1274, 0.1729, 0.0444], ["C", "2a", 0.1296, 0.0422, 0.9572], ["C", "2a", 0.1497, 0.6142, 0.6565], ["C", "2a", 0.1909, 0.1061, 0.1594], ["C", "2a", 0.193, 0.8492, 0.9818], ["C", "2a", 0.2561, 0.9095, 0.1853], ["C", "2a", 0.2572, 0.7823, 0.0951], ["C", "2a", 0.3073, 0.0057, 0.3824], ["C", "2a", 0.3181, 0.8598, 0.3081], ["C", "2a", 0.347, 0.156, 0.578], ["C", "2a", 0.3579, 0.9863, 0.5101], ["C", "2a", 0.3902, 0.137, 0.6965], ["C", "2a", 0.4167, 0.7964, 0.5675], ["C", "2a", 0.4467, 0.9458, 0.7513], ["C", "2a", 0.4612, 0.7777, 0.6868], ["C", "2a", 0.4692, 0.2446, 0.0727], ["H", "2a", 0.0339, 0.8927, 0.2509], ["H", "2a", 0.0566, 0.4871, 0.3869], ["H", "2a", 0.0844, 0.3036, 0.027], ["H", "2a", 0.0875, 0.0855, 0.8806], ["H", "2a", 0.1235, 0.9186, 0.5915], ["H", "2a", 0.1435, 0.3268, 0.7263], ["H", "2a", 0.1929, 0.7626, 0.9218], ["H", "2a", 0.2206, 0.5862, 0.6468], ["H", "2a", 0.3011, 0.6526, 0.111], ["H", "2a", 0.3098, 0.2853, 0.5426], ["H", "2a", 0.3634, 0.7327, 0.3341], ["H", "2a", 0.3815, 0.2524, 0.7397], ["H", "2a", 0.3992, 0.2008, 0.0852], ["H", "2a", 0.426, 0.6805, 0.5249], ["H", "2a", 0.446, 0.2643, 0.9915], ["H", "2a", 0.469, 0.6341, 0.8982], ["H", "2a", 0.4989, 0.1509, 0.2768], ["As", "2a", 0.2155, 0.2622, 0.3005], ["O", "2a", 0.4846, 0.9427, 0.8688]]}}, "values": {"formation_energy_eV_per_atom": 0.001, "energy_above_hull_meV_per_atom": 202, "cohesive_energy_eV_per_atom": 5.19, "band_gap_eV": 2.59, "gap_is_direct": false, "least_direct_gap_eV": 2.64, "density_g_per_cm3": 1.51, "volume_Å3_per_atom": 9.88, "magnetic_order": "none", "covalent_groups_of_non_metals_per_formula_unit": {"C21H17AsO": 1}, "dimensions_of_bonding": 0, "is_polar": true, "nearest_neighbours_Å": {"C–H": 1.08, "C–C": 1.35, "C–O": 1.35, "C–As": 1.94}, "neighbours": {"C1, C2, C4, C5, C6, C7, C8, C10, C12, C14, C15, C17, C18 and C20": "1 H at 1.08 to 1.09 Å and 2 C at 1.35 to 1.45 Å (C–C–C 117 to 122°)", "C3, C9 and C13": "2 C at 1.35 to 1.45 Å (120 to 127° apart) and 1 As at 1.94 to 1.96 Å", "C11 and C16": "3 C at 1.40 to 1.45 Å", "C19": "1 O at 1.35 Å and 2 C at 1.40 Å", "C21": "3 H (1 at 1.08 and 2 at 1.09 Å) and 1 O at 1.42 Å", "H1, H2, H3, H4, H5, H6, H7, H8, H9, H10, H11, H12, H13, H14, H15, H16 and H17": "1 C at 1.08 to 1.09 Å", "As": "3 C (1 at 1.94 and 2 at 1.96 Å)", "O": "2 C at 1.35 and 1.42 Å (118° apart)"}, "lowest_mixture_of_other_formulas": [{"formula": "CH4", "space_group": "I-43m", "share_of_atoms": 0.469, "formation_energy_eV_per_atom": -0.258, "structure_is_from": "the Materials Project"}, {"formula": "C", "share_of_atoms": 0.431}, {"formula": "H2O", "space_group": "R-3", "share_of_atoms": 0.075, "formation_energy_eV_per_atom": -1.067, "structure_is_from": "the Materials Project"}, {"formula": "As", "share_of_atoms": 0.025}], "energy_above_that_mixture_meV_per_atom": 202}, "measured": ["Measured at 273 K: a = 12.064 Å, b = 6.135 Å, c = 12.744 Å and β = 114.74° (Ishijima et al., Dalton transactions, 2020; COD 7705347). The relaxed volume is 7.7% smaller. In the measured cell, the relaxed fractional coordinates put every atom but H within 0.27 Å of its measured place, and every H within 0.46 Å. A measured place of H is often rough, above all where it was found with X-rays, which hardly see H and put it too near the atom that it is bonded to."], "notes_on_the_results": {"notes": ["DFT reaches this structure both by itself and after a learned potential has taken the relaxation's first steps. No distortion of lower symmetry was looked for, except any that an order of spins or orbitals brings, so the crystal may be unstable against one.", "Its volume ends 8% smaller than in the measured structure from which it began. The calculation leaves out thermal and zero-point expansion.", "The strongest bonds, judged by their lengths, form separate C₂₁H₁₇AsO groups, and the shortest contact between those is H–H at 2.17 Å. Between atoms other than H it is C–O at 3.13 Å.", "The formation energy is relative to graphite, H₂ molecules, grey As and O₂ molecules.", "No moments survive from a start with parallel spins.", "The band gap is indirect, from a point near k = (0.13, 0, −0.37) to the zone-boundary point k = (0.5, 0.5, 0). The least direct gap lies at a point near k = (0.3, 0.46, −0.48). Here k is in the reciprocal axes of the conventional cell."]}, "run_times": {"relaxation_and_ground_state": ["The learned potential PET-MAD, first guess at the structure, which DFT may not use (80 atoms): 76 s on 4 vCPUs (AMD EPYC).", "r²SCAN+rVV10 single point, 2 runs (80 atoms, 12 k-points, spin-polarised): 14 to 27 s each on 16 vCPUs (Intel Xeon).", "r²SCAN+rVV10 relaxation, 4 runs (80 atoms): from 8 s (12 k-points, 2 steps) to 29 s (12 k-points, 14 steps) on 16 vCPUs, summing to 80 s.", "r²SCAN+rVV10 single point with band energies, 3 runs (80 atoms, 12 k-points): from 20 s (bands at 47 k-points) to 34 s (bands at 23 k-points) on 16 vCPUs, summing to 80 s.", "Together these used 59 vCPU-minutes."]}}